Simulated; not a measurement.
{"formula": "C13H13Cl3CuN4O2", "space_group": "P-1", "property": "electric field gradients and quadrupole couplings", "method": {"name": "r²SCAN+rVV10", "program": "dft", "known_error": "In our tests on 74 crystals, none a known magnet or with a U, 83 quadrupole couplings lay typically 10% from the measured ones, but small ones can be far off, and in four salts with nearly degenerate d orbitals Fe's Mössbauer splittings were mostly 1.6 to 3 times too large."}, "notes": ["The gradients are for atoms at rest. Vzz is the tensor's principal value of largest size. A coupling is the size of eQVzz/h, for the isotope's tabulated quadrupole moment Q (Stone, IAEA, INDC(NDS)-0833, 2021). A site's number counts its element's sites in the structure's order.", "The gradients are those of the magnetic state, whose order, uneven filling of the orbitals or slight distortion can give a site a gradient or an asymmetry that the structure's symmetry forbids. Where it makes a site's atoms differ, the largest is given. An NQR line leaves out the hyperfine field of that order, which would split it.", "Our tests had no ²H, and no ¹⁴N in a molecule. Where water or a CH₃, NH₃ or NH₄ group turns, a measured coupling is an average, and can be far smaller.", "The remaining notes are on the crystal's structure and ground state.", "r²SCAN binds monovalent Cu in halides too weakly against divalent Cu and the metal, by 0.3 to 0.5 eV for each Cu atom in our tests against measurement. So it makes the real CuCl, CuBr and CuI unstable, and halides with less Cu too stable.", "Without a U, the gap in r²SCAN+rVV10 of a compound with moments on an open d shell can be several times too narrow.", "r²SCAN+rVV10 can choose the wrong magnetic order, or give one to a crystal that really has none."], "caution": "Some of these results are doubtful; see the notes after them.", "structure": {"cell": {"a": 8.703, "b": 9.149, "c": 9.712, "alpha": 80.85, "beta": 80.87, "gamma": 84.84}, "sites": [["Cu", "2i", 0.1971, 0.2522, 0.209], ["C", "2i", 0.0479, 0.5217, 0.8011], ["C", "2i", 0.0507, 0.2588, 0.8869], ["C", "2i", 0.093, 0.9059, 0.6599], ["C", "2i", 0.1069, 0.721, 0.0678], ["C", "2i", 0.1228, 0.6541, 0.7356], ["C", "2i", 0.1321, 0.3823, 0.8199], ["C", "2i", 0.1823, 0.5798, 0.091], ["C", "2i", 0.2524, 0.9124, 0.6106], ["C", "2i", 0.2845, 0.6521, 0.6886], ["C", "2i", 0.2946, 0.3825, 0.7694], ["C", "2i", 0.3497, 0.7857, 0.6259], ["C", "2i", 0.3661, 0.5108, 0.7081], ["C", "2i", 0.4567, 0.6765, 0.2921], ["O", "2i", 0.1265, 0.6437, 0.4136], ["O", "2i", 0.3481, -0.0023, 0.9066], ["N", "2i", 0.0302, 0.7806, 0.722], ["N", "2i", 0.107, 0.4618, 0.1548], ["N", "2i", 0.4082, 0.2682, 0.7668], ["N", "2i", 0.4792, 0.5304, 0.3294], ["H", "2i", 0.0182, 0.6732, 0.445], ["H", "2i", 0.0133, 1.0039, 0.6508], ["H", "2i", 0.1116, 0.15, 0.9022], ["H", "2i", 0.1346, 0.5364, 0.4381], ["H", "2i", 0.1741, 0.8129, 0.0141], ["H", "2i", 0.2956, 0.0184, 0.5609], ["H", "2i", 0.3062, 0.5604, 0.0563], ["H", "2i", 0.3365, 0.0018, 1.0079], ["H", "2i", 0.3449, 0.7376, 0.3081], ["H", "2i", 0.3944, 0.1577, 0.8152], ["H", "2i", 0.426, 0.916, 0.8905], ["H", "2i", 0.3923, 0.4594, 0.3732], ["H", "2i", 0.4744, 0.7878, 0.591], ["Cl", "2i", 0.2316, 0.3004, 0.4607], ["Cl", "2i", 0.2648, 0.0055, 0.2302], ["Cl", "2i", 0.4381, 0.3026, 0.0936]], "relaxed_in": "r²SCAN+rVV10", "starting_structure": "a measured one from the Crystallography Open Database"}, "values": {"sites": {"Cu": {"Vzz_1e21_V_per_m2": -10.9, "asymmetry": 0.09, "Vzz_axis": "at 86° to its shortest bond (to N)", "isotope": "63Cu", "quadrupole_coupling_size_MHz": 57.8, "highest_NQR_line_MHz": 28.9}, "C1": {"Vzz_1e21_V_per_m2": -1.95, "asymmetry": 0.88}, "C2": {"Vzz_1e21_V_per_m2": 3.63, "asymmetry": 0.21}, "C3": {"Vzz_1e21_V_per_m2": 3.38, "asymmetry": 0.86}, "C4": {"Vzz_1e21_V_per_m2": 3.26, "asymmetry": 0.15}, "C5": {"Vzz_1e21_V_per_m2": -1.94, "asymmetry": 0.85}, "C6": {"Vzz_1e21_V_per_m2": 2.22, "asymmetry": 0.45}, "C7": {"Vzz_1e21_V_per_m2": 3.39, "asymmetry": 0.87}, "C8": {"Vzz_1e21_V_per_m2": 3.34, "asymmetry": 0.19}, "C9": {"Vzz_1e21_V_per_m2": 2.24, "asymmetry": 0.48}, "C10": {"Vzz_1e21_V_per_m2": -2.17, "asymmetry": 0.34}, "C11": {"Vzz_1e21_V_per_m2": 3.74, "asymmetry": 0.24}, "C12": {"Vzz_1e21_V_per_m2": -2.27, "asymmetry": 0.39}, "C13": {"Vzz_1e21_V_per_m2": -3.0, "asymmetry": 0.41}, "O1": {"Vzz_1e21_V_per_m2": -15.1, "asymmetry": 0.79, "isotope": "17O", "quadrupole_coupling_size_MHz": 9.34, "highest_NQR_line_MHz": 2.56}, "O2": {"Vzz_1e21_V_per_m2": -13.5, "asymmetry": 0.8, "isotope": "17O", "quadrupole_coupling_size_MHz": 8.39, "highest_NQR_line_MHz": 2.29}, "N1": {"Vzz_1e21_V_per_m2": -5.52, "asymmetry": 0.02, "isotope": "14N", "quadrupole_coupling_size_MHz": 2.73, "highest_NQR_line_MHz": 2.06}, "N2": {"Vzz_1e21_V_per_m2": -5.63, "asymmetry": 0.04, "isotope": "14N", "quadrupole_coupling_size_MHz": 2.78, "highest_NQR_line_MHz": 2.12}, "N3": {"Vzz_1e21_V_per_m2": 3.74, "asymmetry": 0.73, "isotope": "14N", "quadrupole_coupling_size_MHz": 1.85, "highest_NQR_line_MHz": 1.73}, "N4": {"Vzz_1e21_V_per_m2": -3.81, "asymmetry": 0.77, "isotope": "14N", "quadrupole_coupling_size_MHz": 1.88, "highest_NQR_line_MHz": 1.77}, "H1": {"Vzz_1e21_V_per_m2": 3.92, "asymmetry": 0.13, "isotope": "2H", "quadrupole_coupling_size_MHz": 0.271, "highest_NQR_line_MHz": 0.212}, "H2": {"Vzz_1e21_V_per_m2": 2.73, "asymmetry": 0.05, "isotope": "2H", "quadrupole_coupling_size_MHz": 0.189, "highest_NQR_line_MHz": 0.144}, "H3": {"Vzz_1e21_V_per_m2": 2.75, "asymmetry": 0.06, "isotope": "2H", "quadrupole_coupling_size_MHz": 0.19, "highest_NQR_line_MHz": 0.146}, "H4": {"Vzz_1e21_V_per_m2": 3.92, "asymmetry": 0.14, "isotope": "2H", "quadrupole_coupling_size_MHz": 0.271, "highest_NQR_line_MHz": 0.212}, "H5": {"Vzz_1e21_V_per_m2": 2.77, "asymmetry": 0.06, "isotope": "2H", "quadrupole_coupling_size_MHz": 0.192, "highest_NQR_line_MHz": 0.147}, "H6": {"Vzz_1e21_V_per_m2": 2.79, "asymmetry": 0.06, "isotope": "2H", "quadrupole_coupling_size_MHz": 0.193, "highest_NQR_line_MHz": 0.148}, "H7": {"Vzz_1e21_V_per_m2": 2.67, "asymmetry": 0.05, "isotope": "2H", "quadrupole_coupling_size_MHz": 0.185, "highest_NQR_line_MHz": 0.141}, "H8": {"Vzz_1e21_V_per_m2": 3.56, "asymmetry": 0.12, "isotope": "2H", "quadrupole_coupling_size_MHz": 0.246, "highest_NQR_line_MHz": 0.192}, "H9": {"Vzz_1e21_V_per_m2": 2.66, "asymmetry": 0.06, "isotope": "2H", "quadrupole_coupling_size_MHz": 0.184, "highest_NQR_line_MHz": 0.14}, "H10": {"Vzz_1e21_V_per_m2": 2.02, "asymmetry": 0.2, "isotope": "2H", "quadrupole_coupling_size_MHz": 0.14, "highest_NQR_line_MHz": 0.112}, "H11": {"Vzz_1e21_V_per_m2": 3.66, "asymmetry": 0.12, "isotope": "2H", "quadrupole_coupling_size_MHz": 0.253, "highest_NQR_line_MHz": 0.197}, "H12": {"Vzz_1e21_V_per_m2": 2.64, "asymmetry": 0.17, "isotope": "2H", "quadrupole_coupling_size_MHz": 0.182, "highest_NQR_line_MHz": 0.144}, "H13": {"Vzz_1e21_V_per_m2": 2.71, "asymmetry": 0.07, "isotope": "2H", "quadrupole_coupling_size_MHz": 0.187, "highest_NQR_line_MHz": 0.143}, "Cl1": {"Vzz_1e21_V_per_m2": -1.49, "asymmetry": 0.3, "isotope": "35Cl", "quadrupole_coupling_size_MHz": 2.94, "highest_NQR_line_MHz": 1.49}, "Cl2": {"Vzz_1e21_V_per_m2": 12.2, "asymmetry": 0.38, "isotope": "35Cl", "quadrupole_coupling_size_MHz": 24.0, "highest_NQR_line_MHz": 12.3}, "Cl3": {"Vzz_1e21_V_per_m2": 12.9, "asymmetry": 0.04, "isotope": "35Cl", "quadrupole_coupling_size_MHz": 25.6, "highest_NQR_line_MHz": 12.8}}}, "ground_state": {"method": "r²SCAN+rVV10", "program": "dft", "energy_above_hull_meV_per_atom": 175, "magnetic_order": "antiferromagnetic", "kind_of_order_is_decided_in_this_method": false}, "notes_on_the_results": {"notes": ["By Löwdin's projections, Cu's d orbitals hold 9.37 electrons, and dxy + dx²−y² − (dxz + dyz)/2 − dz² is −0.52, with z along the axis of Vzz. These counts move charge from anions to cations, so they compare only between sites with like neighbours, and to about 0.03 electron. A positive imbalance makes Vzz more positive, but uneven p orbitals, which aren't counted, often outweigh it.", "Where the asymmetry is near 1, Vzz's sign and axis say little.", "The remaining notes are on the crystal's structure and ground state.", "The magnetic order is undecided, since the lowest states are too close to rank with confidence."]}, "run_times": {"this_property": ["r²SCAN+rVV10 single point with electric field gradients (72 atoms, 60 k-points, spin-polarised): 6.2 min on 16 vCPUs (Intel Xeon).", "r²SCAN+rVV10 single point (72 atoms, 60 k-points, spin-polarised): 5.6 min on 16 vCPUs (Intel Xeon).", "Together these used 3.2 vCPU-hours."]}}